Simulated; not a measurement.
{"formula": "YbNi2B2C", "space_group": "I4/mmm", "property": "surface energy and work function", "of": {"face": "(1 0 1)", "termination": "half a plane of Yb, with Ni at 0.83 Å beneath it as cut"}, "method": {"name": "r²SCAN on a slab", "program": "dft", "known_error": "In our r²SCAN tests, work functions were 0.2 eV too low on average and up to 0.7 (37 faces of 16 crystals), and five elements' mean surface energies within 21% of measurement; compounds' are untested."}, "notes": ["The slab has no spin, so any moment that Ni would take up at the face is left out.", "The surface stress is rough: in our test on one face of a metal, it went from 0.8 to 1.9 N/m with the mesh and the thickness.", "The cut leaves half of one plane on each side, and a face that ends in a whole plane can have very different values.", "The slab is bare and stoichiometric. A learned potential (PET-OMat) chose its cut and starting positions, from which r²SCAN relaxed it. A reconstruction may have been missed, and no other thickness was tried.", "The values leave out spin–orbit coupling.", "The remaining notes are on the crystal's structure and ground state.", "r²SCAN binds trivalent Yb too weakly, by about 0.6 eV for each Yb atom beyond its usual error, and divalent YbCl₂ by 0.4, in our tests against measurement. It also puts Yb's filled 4f levels too high, which narrows the gap of a compound of divalent Yb or closes it."], "caution": "The crystal's structure or ground state is in some doubt; see the notes after the results.", "structure": {"cell": {"a": 3.496, "c": 10.352}, "sites": [["Yb", "2a", 0, 0, 0], ["Ni", "4d", 0, 0.5, 0.25], ["B", "4e", 0, 0, 0.357], ["C", "2b", 0, 0, 0.5]], "relaxed_in": "r²SCAN", "starting_structure": "a calculated one from the Materials Project", "slab": {"atoms": 60, "thickness_A": 16.6, "surface_cell": {"a": 5.74, "b": 6.99, "gamma": 72.3}}}, "values": {"surface_energy_J_per_m2": 2.14, "work_function_eV": 2.65, "tensile_surface_stress_averaged_over_directions_N_per_m": 0.7, "outer_atoms_move_out_from_slab_middle_A": {"Yb": -0.14}}, "ground_state": {"method": "r²SCAN", "program": "dft", "energy_above_hull_meV_per_atom": 0, "magnetic_order": "none"}, "notes_on_the_results": {"notes": ["The cut breaks 20.9 Yb–Ni (3.12 Å), 10.5 Ni–B (2.07 Å), 10.5 Ni–Ni (2.47 Å), 10.5 Yb–C (2.47 Å) and 10.5 Yb–Yb (3.50 Å) bonds per nm², besides 20.9 Yb–B (2.88 Å) contacts, for the two new faces together.", "Another cut of this face gives 2.33 J/m², as the mean of its two sides.", "The remaining notes are on the crystal's structure and ground state.", "Spin–orbit coupling takes the ground state's density of states at the Fermi level from 0.45 to 0.76 per eV per atom. So large a change may come from a sharp peak, and is then unreliable."]}, "run_times": {"this_property": ["The learned potential PET-OMat, first guess at the structure, which DFT may not use (6 atoms): 8 s on 4 vCPUs (AMD EPYC).", "The learned potential PET-OMat, screening and relaxations of candidate slabs, 3 runs (at most 112 atoms): from 49 s (1 face) to 5.4 min (12 faces) on 16 vCPUs (AMD EPYC), summing to 7.4 min.", "r²SCAN relaxation in a fixed cell, 4 runs (cell with vacuum): from 18 s (18 atoms, 121 k-points, 5 steps) to 2.0 min (60 atoms, 42 k-points, 5 steps) on 16 vCPUs (AMD EPYC), summing to 4.3 min.", "r²SCAN single point, 5 runs: from 20 s (18 atoms, 256 k-points, cell with vacuum) to 2.3 min (60 atoms, 80 k-points, cell with vacuum) on 16 vCPUs (AMD EPYC), summing to 5.5 min.", "r²SCAN single point, 3 runs (6 atoms): from 39 s (3,328 k-points) to 75 s (3,300 k-points) on 4 vCPUs (AMD EPYC), summing to 3.0 min.", "Together these used 4.8 vCPU-hours.", "These runs were for 4 cuts of its faces together."]}}